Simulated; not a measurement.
{"formula": "CrRh6Ir2", "space_group": "C2/m", "property": "Mössbauer parameters", "of": {"nucleus": "193Ir"}, "method": {"name": "r²SCAN", "program": "dft", "known_error": "These runs use the DFT code's usual PAW data, as the ground state did."}, "notes": ["The hyperfine field rests on the calculated magnetic order, leaves out its orbital and dipolar parts, which can be as large, and isn't given as a value. It has hardly been tested at this nucleus, and may be several times off.", "Spin–orbit coupling is left out, which can move the gradients at and beside Ir. In our tests it moved some heavy elements' by next to nothing, and Bi's in Bi₂Se₃ by over half.", "The gradients are those of the magnetic state, whose order, uneven filling of the orbitals or slight distortion can give a site a gradient or an asymmetry that the structure's symmetry forbids.", "The remaining notes are on the crystal's structure and ground state.", "r²SCAN puts the magnetic metals Cr, Fe and Co too low in energy beside many of their compounds, so one that has been made can seem unstable, most of all where that element is among its competing phases.", "r²SCAN can give a metal moments that are too large, or that the real one lacks, and can choose the wrong order."], "structure": {"cell": {"a": 8.503, "b": 3.799, "c": 8.063, "beta": 108.46}, "sites": [["Cr", "2a", 0, 0, 0], ["Rh", "4i", 0.0007, 0, 0.6737], ["Rh", "4i", 0.3333, 0, 0.1076], ["Rh", "4i", 0.3345, 0, 0.4469], ["Ir", "4i", 0.3337, 0, 0.778]], "relaxed_in": "r²SCAN", "starting_structure": "a calculated one from the Alexandria database"}, "values": {"sites": {"Ir": {"isomer_shift_mm_per_s": 0.86, "quadrupole_splitting_mm_per_s": -0.33, "Vzz_1e21_V_per_m2": -1.97, "asymmetry": 0.71, "Vzz_axis": "at 27° to its shortest bond (to Rh)", "contact_hyperfine_field_T": null}}}, "ground_state": {"method": "r²SCAN", "program": "dft", "energy_above_hull_meV_per_atom": 24, "magnetic_order": "antiferromagnetic"}, "notes_on_the_results": {"notes": ["The parameters are for atoms at rest. Velocities are for the γ ray of 73 keV. The splitting has the sign of eQVzz, for the ground level's tabulated quadrupole moment Q of +751 mb (Stone, IAEA, INDC(NDS)-0833, 2021).", "At Ir, a coarser mesh of k-points changes the quadrupole splitting by 0.03 mm/s.", "At Ir the calculation gives a contact hyperfine field of size 27.9 T.", "By Löwdin's projections in the DFT code, Ir's d orbitals hold 7.84 electrons, and dxy + dx²−y² − (dxz + dyz)/2 − dz² is +0.04, with z along the axis of Vzz. These counts move charge from anions to cations, so they compare only between sites with like neighbours, and to about 0.03 electron. A positive imbalance makes Vzz more positive, but uneven p orbitals, which aren't counted, often outweigh it.", "The isomer shift is against Ir metal, from the density at the nucleus by a straight line that is fitted to the measured shifts of 7 sites. So few sites make the known error itself unsure, and five of them are complex ions, which we calculated in salts of our own choice."]}, "run_times": {"this_property": ["r²SCAN single point with electric field gradients (18 atoms, 784 k-points, spin-polarised): 2.9 min on 16 vCPUs (Intel Xeon).", "r²SCAN single point with electric field gradients on a coarser k-mesh as a check (18 atoms, 350 k-points, spin-polarised): 3.2 min on 16 vCPUs (Intel Xeon).", "r²SCAN single point (18 atoms, 384 k-points, spin-polarised): 3.0 min on 16 vCPUs (Intel Xeon).", "Together these used 2.4 vCPU-hours."]}}